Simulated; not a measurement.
{"formula": "ScMnZn4", "space_group": "F-43m", "property": "magnetocrystalline anisotropy and orbital moments", "method": {"name": "r²SCAN with spin–orbit coupling, in the projected form, by second variation, summed by tetrahedra", "program": "dft", "known_error": "On 20 ferromagnetic metals in our tests, given their measured structures and orders, it had the measured easy direction for 16 and the anisotropy constant within a factor of two for 10, but another order can reverse its sign. r²SCAN has no unique form for spins that can tilt. On 60 random magnets with small cells, in the DFT code but with smearing, older PAW data and coarser k-meshes, the spin–orbit part in its multicollinear form, which we trust less, differed from the projected form's by a median of 21%, and had the other sign for 6. In the projected form, second variation came within 10% of self-consistent runs for 56 of the 58 of those that had both."}, "notes": ["In the calculated order, spins are opposed in half of the Mn–Mn pairs at 5.07 Å and in all at 7.17 Å. The real crystal's pattern can be another.", "The anisotropy is for 0 K, and includes the dipolar energy. We haven't tested the orbital moments against measurements.", "The remaining notes are on the crystal's structure and ground state.", "r²SCAN can give a metal moments that are too large, or that the real one lacks, and can choose the wrong order."], "caution": "The crystal's structure or ground state is in some doubt; see the notes after the results.", "structure": {"cell": {"a": 7.168}, "sites": [["Sc", "4a", 0, 0, 0], ["Mn", "4c", 0.25, 0.25, 0.25], ["Zn", "16e", 0.6249, 0.6249, 0.6249]], "relaxed_in": "r²SCAN", "starting_structure": "a calculated one from the Alexandria database"}, "values": {"anisotropy_constant_MJ_per_m3": -0.19, "anisotropy_energy_meV_per_magnetic_atom": -0.11, "easy_plane_at_right_angles_to": "[1 −1 1]", "direction_is_clear_of_the_k_point_error": true, "orbital_moments_μB": {"spins along [1 −1 1]": {"Mn": 0.01}, "spins along [110]": {"Mn": 0.012}}}, "ground_state": {"method": "r²SCAN", "program": "dft", "energy_above_hull_meV_per_atom": 24, "magnetic_order": "antiferromagnetic"}, "notes_on_the_results": {"notes": ["Spin–orbit coupling is added to the collinear state by second variation. In r²SCAN the spin moments within atomic spheres are Mn ±3.94; Zn ±0.04 and ±0.02 μB.", "The spins lie in the plane at right angles to [1 −1 1]. Along [1 −1 1] they cost 0.108 meV per magnetic atom more, so K = −0.188 MJ/m³, to within about 0.004 from the k-points and how they are summed. The order has less symmetry than the crystal, and this is for the domain whose spins are reversed by the shortest step along [101] and kept by that along [011].", "In meV per magnetic atom, the energy along [110] less that along [1 −1 1] is made of −0.062 from spin–orbit coupling in second variation with smearing, −0.003 from removing the smearing and −0.043 from the dipolar fields between the atoms (without a sample's shape). Half the change in each element's spin–orbit energy is Sc +0.001, Mn −0.042, Zn −0.020. That splits what two elements cause together equally between them, and would add up to the first part if second order were exact.", "Orbital moments are means over a site's atoms, projected on orthogonalised (Löwdin) atomic orbitals, in second variation, and positive where parallel to the atom's spin.", "The dipolar part is summed over the spin density of the run without spin–orbit coupling. It leaves out each atom's field on itself, taking an atom to be all the points that lie nearest to it. With touching spheres as the atoms, it would be −0.044 meV per magnetic atom, in place of −0.043.", "In its projected form, r²SCAN sees the spin density only along the direction that is being tested, so a tilt of the spins away from that direction has no exchange field.", "The finest k-mesh has 2,048 points. The directions' energies are summed on it by tetrahedra, which have no smearing but converge more slowly with the k-mesh. The density, the spin and orbital moments and the elements' shares have a Gaussian smearing of 0.1 eV. The PAW data and the cutoff, of 528 eV, are the defaults of the DFT code.", "The remaining notes are on the crystal's structure and ground state.", "In its magnetic order, a distortion strains the crystal by up to 0.5% and shifts atoms by up to 0.03 Å, which is averaged out in the structure that is given."]}, "run_times": {"this_property": ["r²SCAN single point (12 atoms, 256 k-points, spin-polarised): 24 s on 4 vCPUs (Intel Xeon).", "NumPy and SciPy, dipolar sum over the spin density: 6 s on 4 vCPUs (Intel Xeon).", "r²SCAN single point with force-theorem magnetic anisotropy, continued from the converged state (12 atoms, 256 k-points, 2,048-point k-mesh for the non-self-consistent bands, spin-polarised): 6.0 min on 4 vCPUs (Intel Xeon).", "Together these used 26 vCPU-minutes."]}}